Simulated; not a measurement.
{"formula": "Pd2Si", "space_group": "Pnma", "property": "phonon spectrum", "method": {"name": "harmonic phonons by finite displacements in r²SCAN", "program": "The DFT code for the forces and phonopy 4.13 for the interpolation, with our own scripts for the force constants and sums", "known_error": "In our tests on crystals that r²SCAN makes metals without moments, the entropy at 298 K was typically 2% from the measured one and at worst 13% too low (13 crystals), the highest optical frequency at Γ, without any longitudinal shift, typically 4% and at worst 14% (14), and the zone's boundary wasn't tested."}, "notes": ["The force constants are from frozen waves at 9 distinct wavevectors, on a superlattice that is at least 14 Å across.", "The electrons are smeared by 0.15 eV, which weakens any anomaly that comes from the Fermi surface.", "The sums over the modes are given whether or not the crystal survives to each temperature, and leave out anharmonicity, thermal expansion and the electrons' part.", "The k-points can move a metal's low modes far: in our tests a denser mesh raised one by half in one metal, and made a large imaginary one real in another.", "An instability that the Fermi surface causes between the calculated wavevectors could be missed, as could a weak one to a uniform strain.", "The Debye temperature is that of a Debye spectrum with the same mean frequency, and can lie far from the usual one, which rests on the sound waves.", "The dispersion's lines are in the reciprocal axes of the conventional cell, and run from Γ up to the wave that doubles the primitive cell. A point with * is interpolated, which is least sure for the lowest branches, and can make a real mode imaginary.", "Wavevectors q are in the reciprocal axes of the conventional cell."], "structure": {"cell": {"a": 6.299, "b": 3.708, "c": 7.296}, "sites": [["Pd", "4c", 0.0294, 0.25, 0.1582], ["Pd", "4c", 0.1396, 0.25, 0.5707], ["Si", "4c", 0.2516, 0.25, 0.8767]], "relaxed_in": "r²SCAN", "starting_structure": "a calculated one from the Alexandria database"}, "values": {"has_imaginary_modes": false, "highest_frequency_cm-1": 420, "optical_frequencies_at_gamma_cm-1": [51, 86, 87, 88, 97, 107, 110, 118, 129, 133, 136, 144, 148, 149, 159, 165, 168, 175, 182, 192, 206, 254, 266, 267, 273, 274, 280, 284, 320, 368, 370, 399, 418], "frequencies_at_zone_boundary_cm-1": {"q = (0, 0, 1/2)": [34, 34, 55, 55, 85, 85, 100, 100, 120, 120, 122, 122, 132, 132, 133, 133, 154, 154, 171, 171, 175, 175, 201, 201, 255, 255, 273, 273, 281, 281, 300, 300, 381, 381, 399, 399], "q = (1/2, 0, 0)": [52, 52, 75, 75, 84, 84, 102, 102, 105, 105, 110, 110, 129, 129, 135, 135, 159, 159, 171, 171, 174, 174, 197, 197, 262, 262, 275, 275, 278, 278, 313, 313, 369, 369, 417, 417], "q = (1/2, 0, 1/2)": [68, 68, 75, 75, 84, 84, 86, 86, 106, 106, 107, 107, 141, 141, 153, 153, 154, 154, 169, 169, 173, 173, 189, 189, 269, 269, 276, 276, 278, 278, 298, 298, 380, 380, 413, 413], "q = (0, 1/2, 0)": [76, 76, 88, 88, 88, 88, 108, 108, 108, 108, 121, 121, 124, 124, 138, 138, 158, 158, 160, 160, 177, 177, 212, 212, 259, 259, 264, 264, 298, 298, 329, 329, 369, 369, 379, 379], "q = (1/2, 1/2, 1/2)": [79, 79, 79, 79, 90, 90, 90, 90, 113, 113, 113, 113, 138, 138, 138, 138, 151, 151, 151, 151, 203, 203, 203, 203, 259, 259, 259, 259, 318, 318, 318, 318, 378, 378, 378, 378], "q = (1/2, 1/2, 0)": [82, 82, 82, 82, 92, 92, 92, 92, 113, 113, 113, 113, 132, 132, 132, 132, 153, 153, 153, 153, 204, 204, 204, 204, 259, 259, 259, 259, 319, 319, 319, 319, 374, 374, 374, 374], "q = (0, 1/2, 1/2)": [82, 82, 84, 84, 89, 89, 104, 104, 109, 109, 121, 121, 127, 127, 140, 140, 158, 158, 160, 160, 188, 188, 206, 206, 261, 261, 264, 264, 297, 297, 326, 326, 371, 371, 387, 387]}, "dispersion_cm-1": {"(ζ, 0, 0)": {"ζ = 0": [0, 0, 0, 51, 86, 87, 88, 97, 107, 110, 118, 129, 133, 136, 144, 148, 149, 159, 165, 168, 175, 182, 192, 206, 254, 266, 267, 273, 274, 280, 284, 320, 368, 370, 399, 418], "ζ = 1/4*": [26, 39, 61, 62, 74, 91, 96, 99, 105, 108, 113, 124, 129, 132, 140, 147, 151, 158, 169, 171, 176, 176, 193, 203, 260, 265, 273, 275, 279, 282, 283, 322, 367, 371, 407, 420], "ζ = 1/2": [52, 52, 75, 75, 84, 84, 102, 102, 105, 105, 110, 110, 129, 129, 135, 135, 159, 159, 171, 171, 174, 174, 197, 197, 262, 262, 275, 275, 278, 278, 313, 313, 369, 369, 417, 417]}, "(0, ζ, 0)": {"ζ = 0": [0, 0, 0, 51, 86, 87, 88, 97, 107, 110, 118, 129, 133, 136, 144, 148, 149, 159, 165, 168, 175, 182, 192, 206, 254, 266, 267, 273, 274, 280, 284, 320, 368, 370, 399, 418], "ζ = 1/4*": [51, 62, 65, 79, 83, 88, 91, 102, 110, 112, 113, 114, 132, 134, 146, 147, 147, 151, 161, 162, 184, 196, 204, 204, 253, 261, 262, 281, 292, 296, 299, 314, 366, 370, 385, 403], "ζ = 1/2": [76, 76, 88, 88, 88, 88, 108, 108, 108, 108, 121, 121, 124, 124, 138, 138, 158, 158, 160, 160, 177, 177, 212, 212, 259, 259, 264, 264, 298, 298, 329, 329, 369, 369, 379, 379]}, "(0, 0, ζ)": {"ζ = 0": [0, 0, 0, 51, 86, 87, 88, 97, 107, 110, 118, 129, 133, 136, 144, 148, 149, 159, 165, 168, 175, 182, 192, 206, 254, 266, 267, 273, 274, 280, 284, 320, 368, 370, 399, 418], "ζ = 1/4*": [20, 31, 44, 60, 74, 85, 93, 98, 110, 115, 122, 126, 127, 141, 142, 146, 146, 158, 167, 171, 174, 178, 195, 206, 255, 257, 272, 273, 281, 282, 282, 315, 371, 380, 393, 414], "ζ = 1/2": [34, 34, 55, 55, 85, 85, 100, 100, 120, 120, 122, 122, 132, 132, 133, 133, 154, 154, 171, 171, 175, 175, 201, 201, 255, 255, 273, 273, 281, 281, 300, 300, 381, 381, 399, 399]}}, "density_of_states": {"bin_width_cm-1": 25, "percent_of_modes": [0, 1, 6, 14, 12, 12, 11, 7, 4, 0, 10, 6, 6, 1, 4, 5, 2]}, "mean_frequency_cm-1": 190, "mean_frequency_by_element_cm-1": {"Pd": 138, "Si": 295}, "debye_temperature_of_the_mean_frequency_K": 365, "widest_gap_cm-1": 39, "branch_groups": [{"branches": 24, "range_cm-1": [0, 214], "kinetic_energy_percent": {"Pd": 93}}, {"branches": 8, "range_cm-1": [253, 332], "kinetic_energy_percent": {"Si": 84, "Pd": 16}}, {"branches": 4, "range_cm-1": [366, 420], "kinetic_energy_percent": {"Si": 91}}], "zero_point_energy_meV_per_atom": 35.4, "vibrational_free_energy_meV_per_atom": {"50 K": 35, "100 K": 31, "200 K": 13, "298 K": -15, "600 K": -143, "1000 K": -373}, "vibrational_entropy_J_per_K_mol_atoms": {"50 K": 3.3, "100 K": 10.6, "200 K": 23.1, "298 K": 31.9, "600 K": 48.5, "1000 K": 61.1}, "isochoric_heat_capacity_J_per_K_mol_atoms": {"50 K": 6.8, "100 K": 14.5, "200 K": 20.9, "298 K": 22.9, "600 K": 24.4, "1000 K": 24.7}, "isochoric_specific_heat_at_298_K_J_per_g_K": 0.285, "mean_on_site_force_constant_N_per_m": {"Pd": 143, "Si": 155}, "rms_displacement_along_one_axis_at_298_K_Å": {"Pd": 0.083, "Si": 0.082}, "rms_displacement_along_one_axis_at_0_K_Å": {"Pd": 0.037, "Si": 0.049}, "rms_displacement_by_axis_at_298_K_Å": {"Pd": {"a": 0.086, "b": 0.081, "c": 0.081}, "Si": {"a": 0.084, "b": 0.085, "c": 0.076}}}, "measured": ["Measured on Pd2Si (P-62m): Debye temperature 337 K (calorimetric, low-temperature specific heat)."], "ground_state": {"method": "r²SCAN", "program": "dft", "energy_above_hull_meV_per_atom": 0, "magnetic_order": "none"}, "notes_on_the_results": {"notes": ["The zone's boundary is listed only where a wave doubles the cell. The softest mode there has 91% of its kinetic energy on Pd, and moves the atoms mostly along a. Pd moves furthest."]}, "run_times": {"this_property": ["r²SCAN single point (12 atoms, 512 k-points): 23 s on 4 vCPUs (Intel Xeon).", "r²SCAN single point, 68 runs: from 17 s (12 atoms, 512 k-points) to 4.1 min (48 atoms, 128 k-points) on 16 vCPUs, summing to 80 min.", "phonopy, phonon spectrum and thermal properties from given force constants (12 atoms): 3 s on 4 vCPUs (AMD EPYC).", "phonopy, phonon density of states from given force constants (12 atoms): 2 s on 4 vCPUs (AMD EPYC).", "phonopy, phonon dispersion from given force constants (12 atoms): 2 s on 4 vCPUs (AMD EPYC).", "Together these used 21 vCPU-hours."]}}